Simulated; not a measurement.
{"formula": "C13H12F3N5", "space_group": "P-1", "property": "effective masses", "method": {"name": "r²SCAN+rVV10 without spin–orbit coupling or phonons, as the bare bands' conductivity masses, averaged over each edge's carriers at 300 K", "program": "The DFT code and BoltzTraP2 26.3.1", "known_error": "We have no test on crystals of molecules or on bands as narrow as its electrons', whose masses depend strongly on the functional, and whose real carriers often hop as small polarons."}, "notes": ["A carrier's mass is the harmonic mean over directions.", "The distance to the next band is the least at one k-point, among the states within 0.1 eV of the edge.", "Values are capped at 50 mₑ. A heavier mass is only rough, and the interpolation's noise can make it far too light.", "Coordinates of k are in the reciprocal axes of the conventional cell.", "The remaining notes are on the crystal's structure and ground state.", "In a crystal of molecules, the gap in r²SCAN+rVV10 was typically 35 to 45% narrower than by G₀W₀ in our tests."], "structure": {"cell": {"a": 7.046, "b": 8.838, "c": 10.374, "alpha": 85.51, "beta": 77.98, "gamma": 88.29}, "sites": [["C", "2i", -0.0004, 0.3175, 0.0811], ["C", "2i", 0.0739, 0.1722, 0.9168], ["C", "2i", 0.1493, 0.685, 0.9893], ["C", "2i", 0.1881, 0.0661, 0.8266], ["C", "2i", 0.274, 0.4081, 0.6357], ["C", "2i", 0.2952, 0.8243, 0.5269], ["C", "2i", 0.3065, 0.1068, 0.1916], ["C", "2i", 0.3309, 0.1946, 0.0574], ["C", "2i", 0.3416, 0.4524, 0.7442], ["C", "2i", 0.3584, 0.6827, 0.3245], ["C", "2i", 0.3921, 0.3185, 0.5471], ["C", "2i", 0.4241, 0.7265, 0.4335], ["C", "2i", 0.4746, 0.5931, 0.2354], ["H", "2i", 0.105, 0.0398, 0.7541], ["H", "2i", 0.1314, 0.4449, 0.6217], ["H", "2i", 0.2048, 0.1658, 0.266], ["H", "2i", 0.2214, 0.9609, 0.8807], ["H", "2i", 0.2531, -0.0072, 0.1882], ["H", "2i", 0.2171, 0.7185, 0.3069], ["H", "2i", 0.3258, 0.1153, 0.7744], ["H", "2i", 0.3412, 0.2847, 0.4622], ["H", "2i", 0.3999, 0.3034, 0.058], ["H", "2i", 0.4216, 0.1328, -0.0203], ["H", "2i", 0.4452, 0.0978, 0.2224], ["H", "2i", 0.4243, 0.5586, 0.1507], ["N", "2i", 0.0458, 0.5937, 0.82], ["N", "2i", 0.1024, 0.7763, 0.092], ["N", "2i", 0.1444, 0.2256, 0.0201], ["N", "2i", 0.2255, 0.5442, 0.8344], ["N", "2i", 0.2943, 0.5961, 0.9349], ["F", "2i", 0.1066, 0.7875, 0.5442], ["F", "2i", 0.3048, 0.9734, 0.4842], ["F", "2i", 0.3405, 0.8144, 0.6473]], "relaxed_in": "r²SCAN+rVV10", "starting_structure": "a measured one from the Crystallography Open Database"}, "values": {"electron_mass_mₑ": 5.6, "electron_masses_by_direction_mₑ": {"at 21° from b": 3.4, "at 17° from [11−1]": 5.1, "at 16° from [101]": 22}, "electron_density_of_states_mass_mₑ": 5.1, "effective_density_of_conduction_states_at_300_K_per_cm3": 2.9e+20, "conduction_bottom_at": "zone-boundary point k = (0.5, 0.5, 0.5)", "distance_to_the_next_conduction_band_eV": 0.12, "hole_mass_mₑ": 2.0, "hole_masses_by_direction_mₑ": {"at 18° from [1−1−1]": 0.81, "at 20° from the normal to the ac plane": 4.3, "at 22° from [101]": "over 50"}, "hole_density_of_states_mass_mₑ": 4.9, "effective_density_of_valence_states_at_300_K_per_cm3": 2.8e+20, "valence_top_at": "zone-boundary point k = (0, 0.5, 0)", "distance_to_the_next_valence_band_eV": 0.2}, "ground_state": {"method": "r²SCAN+rVV10", "program": "dft", "energy_above_hull_meV_per_atom": 320, "magnetic_order": "none"}, "notes_on_the_results": {"notes": ["The valence band comes within 0.02 eV of its top at the zone-boundary point k = (0.5, 0.5, 0.5) too.", "Holes, whose edge lies at the zone-boundary point k = (0, 0.5, 0): 0.81 mₑ at 18° from [1−1−1], 4.29 at 20° from the normal to the ac plane and 630 at 22° from [101], with a harmonic mean of 2.04. Their band comes within 0.02 eV of that edge at the zone-boundary point k = (0.5, 0.5, 0.5), where the gap counts as direct. Their density-of-states mass, with all bands and valleys, is 4.94 mₑ. At the edge's own wavevector, the next band lies 0.51 eV lower. Among the states within 0.1 eV of the edge, that vertical distance falls to about 0.20 eV.", "The remaining notes are on the crystal's structure and ground state.", "Its volume ends 8% smaller than in the measured structure from which it began. The calculation leaves out thermal and zero-point expansion."]}, "run_times": {"this_property": ["r²SCAN+rVV10 single point with band energies, 5 runs (66 atoms, 18 k-points): from 27 s (bands at 50 k-points) to 87 s (bands at 320 k-points) on 16 vCPUs, summing to 4.1 min.", "BoltzTraP2, band interpolation and Boltzmann transport (66 atoms, 4 bands, 584 irreducible k-points): 4 s on 4 vCPUs (AMD EPYC).", "Together these used 66 vCPU-minutes."]}}